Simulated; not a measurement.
{"formula": "RbH2I3O9", "space_group": "P1", "property": "point defect", "of": {"defect": "F on O's site", "site": ["O", "1a", 0.1034, 0.0015, 0.6488]}, "method": {"name": "r²SCAN supercell at one k-point, searched from several starting structures in PBEsol, corrected for its size, and set against HSE06's band edges", "program": "VASP 6.6.1, with our DFT code for the band edges and the permittivity, and pydefect 0.10.1 for the correction"}, "notes": ["Charges from +1 to −3 were calculated, in a supercell of 60 atoms whose images lie 10.0 Å apart. There, at one mean-value k-point, away from Γ, VASP relaxed 19 defect structures with PBEsol, and then, with r²SCAN, the best at each charge that the defect held. A relaxation stops, often at its first step in the second functional, once it is predicted to gain under 4 meV more in the first or 8 meV in the second, and that gain is counted. One that runs out of steps may have up to 50 meV left. The size correction (after Kumagai and Oba) uses a static permittivity of 6.9 to 14.0 by axis. Of three sites it is on the one that is lowest at a charge of +1, by 0.13 and 0.15 eV in PBEsol. Its other charges were started only there, and on another site its levels may differ. Of the 18 sites that O has, only three were calculated.", "The band edges are HSE06's, by our DFT code, 4.8 eV apart. Aligned by the mean electrostatic potential, HSE06's valence-band top lies 0.56 eV below r²SCAN's, and its conduction-band bottom 0.33 eV above r²SCAN's, whose gap is 3.95 eV with the supercell's settings. These values leave out spin–orbit coupling, which narrows the ground state's gap by 0.10 eV. Unless it is said below, a deep level stays put while those edges move, so its depth changes by that edge's shift.", "Only the nearest neighbours are listed, so longer bonds may be left out.", "The remaining notes are on the crystal's structure and ground state.", "The gap in r²SCAN is typically 20 to 30% too narrow, by our tests."], "caution": "Some of these results are doubtful; see the notes after them.", "structure": {"cell": {"a": 7.482, "b": 7.591, "c": 8.245, "alpha": 77.96, "beta": 85.04, "gamma": 82.76}, "sites": [["Rb", "1a", 0, 0, 0], ["Rb", "1a", 0.2767, 0.63, 0.3044], ["H", "1a", 0.1271, 0.8703, 0.6398], ["H", "1a", 0.1652, 0.3113, 0.6815], ["H", "1a", 0.5654, 0.2275, 0.4782], ["H", "1a", 0.7156, 0.4057, 0.8189], ["I", "1a", 0.2992, 0.5148, 0.8151], ["I", "1a", 0.4918, 0.1343, 0.2321], ["I", "1a", 0.5409, 0.9434, 0.8007], ["I", "1a", 0.7482, 0.6876, 0.4878], ["I", "1a", 0.7844, 0.5016, 0.0652], ["I", "1a", 0.9771, 0.1483, 0.4664], ["O", "1a", 0.0022, 0.5773, 0.0563], ["O", "1a", 0.0472, 0.355, 0.5002], ["O", "1a", 0.1034, 0.0015, 0.6488], ["O", "1a", 0.1792, 0.6534, 0.6457], ["O", "1a", 0.2297, 0.287, 0.7861], ["O", "1a", 0.2734, 0.0584, 0.2426], ["O", "1a", 0.3763, 0.7886, 0.9009], ["O", "1a", 0.4482, 0.2426, 0.4249], ["O", "1a", 0.4534, 0.3532, 0.0944], ["O", "1a", 0.5212, 0.4798, 0.7162], ["O", "1a", 0.5509, 0.851, 0.4999], ["O", "1a", 0.5955, 0.0179, 0.985], ["O", "1a", 0.6788, 0.6124, 0.308], ["O", "1a", 0.7409, 0.7832, 0.7954], ["O", "1a", 0.7581, 0.1626, 0.5759], ["O", "1a", 0.8251, 0.2812, 0.2043], ["O", "1a", 0.8308, 0.3875, 0.8754], ["O", "1a", 0.9103, 0.8381, 0.3819]], "relaxed_in": "r²SCAN", "starting_structure": "a measured one from the Crystallography Open Database"}, "values": {"stable_charges": null, "transition_levels": null, "formation_energy_with_fermi_level_at_valence_band_top_eV": null, "formation_energy_with_fermi_level_in_mid_gap_eV": null}, "ground_state": {"method": "r²SCAN", "program": "our DFT code", "energy_above_hull_meV_per_atom": 0, "magnetic_order": "none"}, "notes_on_the_results": {"notes": ["The defect's levels aren't settled, since at a charge of −3 the whole cell rearranged. Started from the same rearrangement, the perfect supercell gains nothing that matters in PBEsol, so the rearrangement is the defect's own, and reaches too far for this cell.", "The study goes on without counting those runs of the defect, so none of the numbers below is settled. That leaves no calculated state at a charge of −3, though one there may be stable. It may lie far lower, so any formation energy below may be far too high, and any charge beyond those that were calculated is a guess. As the Fermi level rises through the gap, the defect's charge goes from +1 to −1, then −2. (+1/−1) lies 2.65 eV above the valence-band top and 2.19 eV below the conduction-band bottom. It takes more than one electron at once (negative U), and there the charge 0 lies 0.29 eV higher. (−1/−2) lies 3.72 eV above the valence-band top and 1.13 eV below the conduction-band bottom. A missing state could only deepen the donor level.", "At a charge of +1, it has 1 H at 1.61 Å and 1 I at 2.06 Å, where O had 1 H at 1.01 Å and 1 I at 1.92 Å. At a charge of −1, it has 1 H at 1.09 Å, where O had 1 H at 1.01 Å, and lies 1.0 Å off the site, and 2 H atoms have moved 0.7 Å off their sites. At a charge of −2, with one unpaired electron and 83% of the atoms' spin on one I and one O, it has 1 H at 1.09 Å, where O had 1 H at 1.01 Å, and lies 1.1 Å off the site, and one H atom has moved 1.3 Å off its site.", "Formation energy, not settled: 1.12 eV with the Fermi level in mid-gap (−1.30 eV at the valence-band top and −1.97 eV at the conduction-band bottom), with chemical potentials, counted from the elements at 0 K, of −2.13 eV for F and 0.00 eV for O, in equilibrium with solid H₂O from the Materials Project, solid RbIO₃ from the Materials Project and solid RbIO₂F₂ from the Materials Project. By these energies the crystal can't form from H₂, I₂ and O₂ at 1000 K and 1 bar (−0.71 eV for H, −1.06 eV for I and −1.10 eV for O), so the growth that needs the least of those gases is taken, whether or not it is the best. Where the energy is below zero, the defect would form until it had moved the Fermi level.", "At a charge of 0 the defect can capture an electron from the conduction-band bottom, which frees 2.48 eV. Its luminescence isn't settled, since its levels aren't, so these numbers are only for information. The atoms then move, by 5.3 amu^½ Å in mass-weighted distance, and give 1.52 eV to phonons, so the emission peaks at 0.96 eV. Of that relaxation, 0.47 eV is the correction for the cell's size, mostly for the ions' polarisation beyond it. The motion and its forces are only those within the cell. By the forces that set off that motion, the phonons' mean energy is 83 meV, and so the Huang–Rhys factor is 18. That makes the band 0.84 eV wide at half its height in the cold, and 0.87 eV at 300 K. The two states' parabolas cross 0.15 eV up, which is the classical barrier to capture without light. Any error in HSE06's gap passes into these energies. This capture is at the level (0/−1), 2.37 eV above the valence-band top and 2.48 eV below the conduction-band bottom. That isn't among the levels above, since the state at a charge of 0 misses being stable by 0.29 eV where it comes nearest. In that state, with one unpaired electron and 47% of the atoms' spin on one I, it has 1 H at 1.13 Å, where O had 1 H at 1.01 Å, and lies 0.8 Å off the site.", "At a charge of −3 at least one starting structure didn't settle, or rearranged the whole cell, and is left out.", "These further numbers aren't settled. A state at a charge of −3 isn't counted, since the whole cell rearranged. If it is counted, then by r²SCAN's own states, at +1, 0, −1, −2 and −3, (−1/−3) lies 1.35 eV below the conduction-band bottom."], "on_the_method": {"known_error": "Twenty donors' levels were 0.15 eV from measured ones on average, but the seven deeper than 0.1 eV were 0.4 off and the worst 1.4; formation energies were 0.5 eV off for Schottky and Frenkel pairs, nearly all in halides, and a like calculation of neutral oxygen vacancies was 0.8 eV off."}}, "run_times": {"this_property": ["Our DFT code, r²SCAN single point (30 atoms, 3×3×3 k-mesh): 15 s on 16 vCPUs (AMD EPYC).", "Our DFT code, HSE06 single point with band energies (30 atoms, 18 k-points, bands at 4 k-points): 5.5 min on 16 vCPUs (AMD EPYC).", "Our DFT code, r²SCAN single point with band energies (30 atoms, 48 k-points, bands at 4 k-points): 19 s on 16 vCPUs (AMD EPYC).", "Our DFT code, r²SCAN DFPT Γ-point phonons, permittivity and Born charges with their ground state (30 atoms, 3×3×3 k-mesh, further k-points of its own for the field's response): 2.9 min on 16 vCPUs (AMD EPYC).", "pydefect, finite-size charge corrections, 22 runs: 2 to 4 s each on 4 vCPUs (AMD EPYC), summing to 58 s.", "Its runs, timed or not, include those on the perfect crystal, and any on an element, but not those behind its hull of competing phases."]}}